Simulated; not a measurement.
{"formula": "Ni2ZrIn", "space_group": "Pmma", "property": "Bader charges", "method": {"name": "r²SCAN, with Bader's analysis of the density", "program": "our DFT code", "known_error": "In our tests on over 100 crystals, our DFT code's and VASP's mean charges of an element differed by 0.01 e in the median, and by about 0.3 e at most, in perchlorates, where our DFT code's match a calculation with all the electrons."}, "notes": ["Sites are numbered by element in the order of the structure's list, and are given only where an element's atoms differ by 0.05 e or more.", "A Bader charge is not an oxidation state: in a salt it's usually smaller, and in an alloy it also counts how the atoms share the space.", "Our own script averages the atoms' charges, and gives any maximum of the density on a bond between two like atoms of a non-metal or metalloid to those atoms.", "Electrons between the atoms, as in an electride, count as an atom's unless the density has a maximum there."], "caution": "The crystal's structure or ground state is in some doubt; see the notes after the results.", "structure": {"cell": {"a": 4.892, "b": 3.91, "c": 6.769}, "sites": [["Ni", "2a", 0, 0, 0], ["Ni", "2f", 0.25, 0.5, 0.1165], ["Zr", "2f", 0.25, 0.5, 0.7434], ["In", "2e", 0.25, 0, 0.3658]], "relaxed_in": "r²SCAN", "starting_structure": "a calculated one from the Alexandria database"}, "values": {"mean_charges_e": {"Ni": -0.58, "Zr": 1.5, "In": -0.34}, "charges_of_unlike_sites_e": {"Ni1": -0.48, "Ni2": -0.69}, "mean_basin_volumes_Å3": {"Ni": 13.3, "Zr": 15.3, "In": 22.9}}, "ground_state": {"method": "r²SCAN", "program": "our DFT code", "energy_above_hull_meV_per_atom": 40, "magnetic_order": "none"}, "notes_on_the_results": {"notes": ["The remaining notes are on the crystal's structure and ground state.", "Another structure of this formula, one from the Materials Project in space group Fm-3m, lies 39 meV per atom below the crystal."]}, "run_times": {"this_property": ["Our DFT code, r²SCAN single point with Bader charges (8 atoms, 630 k-points): 73 s on 4 vCPUs (Intel Xeon)."]}}